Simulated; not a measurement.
{"series": "Layers of hfac* (hfac is hexafluoroacetylacetonate, C5HO2F6), on the faces of conductors", "what_changes": "the face", "about": "These values are gathered from the members' own records, and the series may have further members that aren't given here. A pair of members is compared in the methods that have both. The methods disagree on it if two put it in opposite orders, each by more than any stated margin, and it's otherwise too close to tell if one is within that margin. Signs are counted likewise. A percentage is null where the mean size is within the margin. Agreement between methods doesn't show that they're right.", "quantities": [{"quantity": "the rise in the mean energy of a copy from a lone one to 1.5 a nm², with the layer's energy taken as linear between the calculated counts, in eV", "methods_and_checks": ["Plane-wave PAW DFT. rev-vdW-DF2 made the structures and vibrations, from starts that learned potentials proposed, and r²SCAN+rVV10, optB88-vdW and RPBE are single points on those structures. optB88-vdW is close kin to rev-vdW-DF2, so their agreement shows little. RPBE has no dispersion, so it binds large fragments too weakly, to the slab and to each other. A star marks what is adsorbed. Energies are electronic, with no zero-point energy unless they say so. PET-MAD ran with D3 dispersion. Each layer is the lowest that was found with every copy whole and touching the slab, and with no atom of the slab over about 1.8 Å from its site. It has to repeat with the cell, so an order that doesn't fit is missed. Copies may not come within bonding distance, of about 1.25 single bonds, except by metal, Si or B atoms, or as bare P. Nothing here tests a layer against breaking up, or against a compound of the film. Against the 7 densest layers seen in vacuum on Ru and Rh, the mean absolute error was 0.10 of a layer (17% of the mean size) in rev-vdW-DF2, 0.14 (23%) in r²SCAN+rVV10, 0.10 (17%) in optB88-vdW and 0.08 (14%) in RPBE. Ours end where one more molecule binds by under 30 kT, partly at assumed temperatures, and Cl's and Br's were 56% and 31% too dense in rev-vdW-DF2, though slow sticking may limit the measured ones. Against 2 measured falls of binding with coverage on Ru, the mean absolute error was 0.18 eV (41% of the mean size) in rev-vdW-DF2, 0.15 (34%) in r²SCAN+rVV10, 0.18 (40%) in optB88-vdW and 0.07 (16%) in RPBE. So rev-vdW-DF2 met our pass mark (20% in the layers, and 0.2 eV and 50% in the falls). No measured case was of a large ligand, or on Mo or a compound."], "members": [{"member": "Cu(111)", "rev-vdW-DF2": -0.13, "r²SCAN+rVV10": -0.11, "optB88-vdW": -0.19, "RPBE": -0.01}, {"member": "Ir(100)", "rev-vdW-DF2": -0.04, "r²SCAN+rVV10": -0.07, "optB88-vdW": -0.06, "RPBE": 0.09}, {"member": "Ir(111)", "rev-vdW-DF2": -0.05, "r²SCAN+rVV10": 0.03, "optB88-vdW": -0.12, "RPBE": -0.22}, {"member": "Ir(211)", "rev-vdW-DF2": 0.09, "r²SCAN+rVV10": 0.09, "optB88-vdW": 0.03, "RPBE": 0.22}, {"member": "Ru(0001)", "rev-vdW-DF2": 0.03, "r²SCAN+rVV10": 0.01, "optB88-vdW": -0.01, "RPBE": 0.14}, {"member": "η₂-CuAl(001)", "note": "Its own record lists doubts.", "rev-vdW-DF2": 0.26, "r²SCAN+rVV10": 0.24, "optB88-vdW": 0.22, "RPBE": 0.3}, {"member": "θ-CuAl₂(001)", "note": "It includes a rebuilding of the face, and so isn't only the copies' effect on each other.", "rev-vdW-DF2": 0.18, "r²SCAN+rVV10": 0.05, "optB88-vdW": 0.19, "RPBE": 0.25}, {"member": "θ-CuAl₂(101)", "note": "It includes a rebuilding of the face, and so isn't only the copies' effect on each other.", "rev-vdW-DF2": 0.12, "r²SCAN+rVV10": 0.15, "optB88-vdW": 0.1, "RPBE": -0.18}], "agreement": {"margin": 0.03, "all methods but RPBE": {"on_each_member's_sign": {"agree": 5, "disagree": 0, "too_close_to_tell": 3}, "on_each_pair's_order": {"agree": 21, "disagree": 3, "too_close_to_tell": 4}}, "all methods": {"on_each_member's_sign": {"agree": 2, "disagree": 2, "too_close_to_tell": 4}, "on_each_pair's_order": {"agree": 17, "disagree": 8, "too_close_to_tell": 3}}, "r²SCAN+rVV10 against rev-vdW-DF2": {"on_each_member's_sign": {"agree": 6, "disagree": 0, "too_close_to_tell": 2}, "on_each_pair's_order": {"agree": 22, "disagree": 2, "too_close_to_tell": 4}, "mean_difference": -0.00875, "mean_absolute_difference_as_percent_of_the_mean_size": 36.7, "mean_absolute_difference_in_changes_between_members_as_percent_of_their_mean_size": 43.2}, "optB88-vdW against rev-vdW-DF2": {"on_each_member's_sign": {"agree": 6, "disagree": 0, "too_close_to_tell": 2}, "on_each_pair's_order": {"agree": 25, "disagree": 0, "too_close_to_tell": 3}, "mean_difference": -0.0375, "mean_absolute_difference_as_percent_of_the_mean_size": 35.6, "mean_absolute_difference_in_changes_between_members_as_percent_of_their_mean_size": 19.9}, "RPBE against rev-vdW-DF2": {"on_each_member's_sign": {"agree": 4, "disagree": 2, "too_close_to_tell": 2}, "on_each_pair's_order": {"agree": 21, "disagree": 4, "too_close_to_tell": 3}, "mean_difference": 0.0163, "mean_absolute_difference_as_percent_of_the_mean_size": 118.9, "mean_absolute_difference_in_changes_between_members_as_percent_of_their_mean_size": 108.4}}}]}